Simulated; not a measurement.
{"material": "amorphous Sn₄₇Ge₃₀In₂₃ oxide", "family": "amorphous oxide semiconductors", "design": {"base": "Sn", "second": "Ge", "second_percent": 30, "third": "In", "third_percent": 23, "fourth": null, "fourth_percent": 0}, "nominal_atomic_percent": {"Ge": 10.4, "In": 7.97, "O": 65.34, "Sn": 16.29}, "method": "One cell of this glass, which learned potentials quenched from the melt and DFT then relaxed. One cell's values scatter about the glass's. Springs kept the hot anions from pairing. So fast a quench leaves more disorder than a real glass has, and the composition may really crystallise or unmix. VASP then calculated the cells in r²SCAN+rVV10 at one k-point, without spin. A cell counts as relaxed if no force is over 0.15 eV/Å. A learned potential proposes how the ions follow a strain or a field, and directions in which it slides are pinned. That can leave one cell's modulus a fifth too high. The moduli are Voigt's averages, an upper bound. Neighbours are counted within 1.32 times the cation's usual distance to its three nearest anions, and their means are over the cations. The mean bond length averages each kind of bond's median. The formation energy is from the elements' crystals and molecules, whose runs had their own cutoff and k-meshes, with no correction. The electrons' responses are plain r²SCAN's. ε∞ is from our DFT code, by perturbation theory on a 3×3×3 mesh, with the cells as VASP had relaxed them. The ions' part of κ is VASP's, with Born charges from a finite field at one k-point. The spectrum is VASP's, of independent electrons on a 3×3×3 mesh, with the empty bands raised by HSE06's shift. Tauc's line is fitted where α is 30,000 to 200,000 per cm, and no gap is given where it ends well below the cells' lowest transitions. The index is at 633 nm, from our DFT code's ε∞, with that spectrum's dispersion.", "check_against_measurements": {"summary": "Against measurements on dense films and bulk glasses of oxides and oxynitrides, this method's mean error, and its root-mean-square error in a change, were: density 1% low and 5% (45 cases); Young's modulus 18% low and 21% (29 cases); index 1% high and 3% (34 cases); dielectric constant κ 3% low and 37% (76 cases); Tauc gap 13% low and 23% (31 cases, and 1 with no value). Over amorphous materials of all sorts, they were 1% high and 2% for 50 bond lengths, and 1% high and 13% for 53 coordination numbers. No formation energy or thermal conductivity was compared. Those cases had ε∞ from VASP's finite field at one k-point, so the index and κ with our DFT code's ε∞ haven't been compared with measurements.", "properties": {"density": {"bar": "met", "least_change_taken_as_resolved": "12%"}, "Young's modulus": {"bar": "missed, with an error in a change of 21% (23% among films), against a bar of 11% and 64% for predicting no change", "least_change_taken_as_resolved": "26%"}, "refractive index": {"bar": "missed, with an error in a change of 4.1% among films, against a bar of 3.5% and 19% for predicting no change", "least_change_taken_as_resolved": "7%"}, "dielectric constant κ": {"bar": "missed, with an error in a change of 37% (45% among films), against a bar of 15% and 90% for predicting no change", "least_change_taken_as_resolved": "57%"}, "mean bond length": {"bar": "missed, with an error in a change of 2.7% among films, against a bar of 2% and 22% for predicting no change", "least_change_taken_as_resolved": "4%"}, "mean coordination number": {"bar": "missed, with an error in a change of 13% (15% among films), against a bar of 10% and 69% for predicting no change", "least_change_taken_as_resolved": "17%"}}}, "atoms_in_the_cell": {"Ge": 10, "In": 8, "O": 64, "Sn": 16}, "density_g_per_cm3": 6.376, "youngs_modulus_gpa": 117.002, "mean_coordination": 5.647, "mean_bond_length_angstrom": 2.041, "formation_energy_ev_per_atom": -1.765, "static_dielectric_constant": 15.585, "refractive_index": 2.099, "bulk_modulus_gpa": 113.162, "shear_modulus_gpa": 44.063, "electronic_dielectric_constant": 4.209, "hse06_gap_between_levels_at_gamma_ev": 2.442, "failures": [], "structure_from_the_learned_potential": {"cubic_cell_side_angstrom": 10.605, "positions_angstrom": {"Ge": [[6.685, 8.854, 7.502], [9.469, 7.558, 2.826], [0.012, 10.269, 2.83], [2.62, 5.207, 8.358], [4.231, 0.856, 5.117], [7.171, 6.197, 4.218], [7.245, 0.791, 0.686], [4.514, 1.711, 1.926], [10.515, 5.627, 6.51], [1.936, 3.315, 0.417]], "In": [[6.647, 9.53, 4.18], [6.423, 7.938, 1.306], [9.773, 2.047, 9.27], [1.896, 6.703, 0.694], [5.233, 3.137, 9.605], [9.118, 8.638, 10.251], [4.295, 7.374, 5.459], [6.724, 1.335, 7.056]], "O": [[8.394, 0.926, 8.143], [10.167, 8.923, 1.612], [4.511, 9.696, 4.949], [1.301, 2.137, 9.831], [4.805, 6.538, 0.716], [2.816, 0.926, 6.148], [1.773, 4.814, 10.058], [6.768, 4.846, 5.347], [9.836, 0.416, 5.446], [6.342, 7.539, 4.975], [7.859, 8.391, 2.864], [5.607, 10.278, 7.782], [10.465, 3.918, 6.731], [0.966, 3.259, 1.864], [6.131, 1.192, 9.99], [3.706, 0.944, 3.353], [0.316, 1.466, 7.465], [10.142, 3.539, 3.964], [2.659, 8.371, 6.464], [6.193, 4.12, 0.568], [3.863, 0.295, 0.907], [3.513, 5.796, 6.774], [5.283, 9.055, 2.575], [2.49, 8.673, 1.166], [8.235, 8.692, 8.348], [1.031, 6.122, 7.828], [4.37, 5.487, 4.243], [8.68, 1.786, 0.492], [4.936, 3.201, 2.96], [5.462, 8.618, 9.925], [7.675, 3.337, 2.895], [2.017, 3.627, 4.542], [2.691, 5.273, 2.024], [0.175, 8.67, 6.87], [3.676, 2.957, 0.761], [6.212, 0.962, 4.906], [6.895, 5.746, 8.938], [0.938, 0.556, 1.529], [10.289, 10.321, 9.461], [7.573, 9.724, 0.545], [0.653, 7.97, 9.944], [8.063, 2.747, 5.952], [9.386, 0.899, 3.029], [4.239, 4.859, 9.084], [10.117, 8.726, 4.066], [3.006, 6.975, 9.166], [9.465, 4.37, 1.017], [6.479, 5.988, 2.618], [8.207, 6.945, 0.518], [2.526, 9.935, 9.034], [4.77, 2.664, 5.559], [3.953, 1.589, 8.832], [6.228, 3.215, 7.777], [8.862, 6.09, 6.803], [8.889, 6.209, 3.892], [6.225, 1.129, 2.073], [2.851, 7.781, 3.863], [0.335, 6.492, 2.301], [8.736, 3.892, 8.986], [0.786, 6.244, 5.085], [7.582, 9.642, 6.16], [5.519, 7.549, 7.432], [1.565, 10.049, 3.788], [2.522, 3.626, 7.43]], "Sn": [[1.676, 8.137, 8.163], [4.755, 5.061, 2.152], [6.555, 2.962, 4.379], [3.529, 4.226, 5.571], [9.455, 10.127, 7.216], [2.233, 1.684, 7.897], [7.683, 4.531, 7.325], [7.928, 4.978, 10.598], [1.06, 4.849, 3.322], [9.425, 2.761, 2.195], [4.59, 10.419, 9.62], [1.26, 8.36, 5.0], [5.091, 6.691, 9.278], [1.286, 9.924, 0.081], [10.083, 2.35, 5.602], [3.38, 9.477, 2.825]]}}, "structure_relaxed_by_dft": {"cubic_cell_side_angstrom": 10.596, "positions_angstrom": {"Ge": [[6.685, 8.836, 7.488], [9.465, 7.551, 2.804], [0.014, 10.27, 2.851], [2.606, 5.2, 8.353], [4.228, 0.843, 5.121], [7.17, 6.195, 4.215], [7.249, 0.785, 0.69], [4.516, 1.701, 1.926], [10.503, 5.625, 6.497], [1.932, 3.314, 0.422]], "In": [[6.643, 9.524, 4.171], [6.412, 7.933, 1.301], [9.763, 2.045, 9.254], [1.909, 6.702, 0.692], [5.227, 3.138, 9.601], [9.116, 8.629, 10.241], [4.29, 7.366, 5.457], [6.701, 1.347, 7.058]], "O": [[8.374, 0.925, 8.133], [10.162, 8.931, 1.605], [4.517, 9.671, 4.968], [1.303, 2.126, 9.833], [4.78, 6.538, 0.722], [2.806, 0.926, 6.145], [1.758, 4.813, 10.047], [6.76, 4.836, 5.339], [9.849, 0.407, 5.436], [6.34, 7.537, 4.976], [7.849, 8.387, 2.857], [5.606, 10.264, 7.777], [10.448, 3.913, 6.724], [0.966, 3.253, 1.877], [6.127, 1.198, 9.989], [3.709, 0.93, 3.353], [0.311, 1.467, 7.459], [10.128, 3.56, 3.96], [2.661, 8.37, 6.465], [6.186, 4.13, 0.572], [3.87, 0.295, 0.896], [3.51, 5.791, 6.774], [5.27, 9.037, 2.578], [2.484, 8.672, 1.165], [8.233, 8.678, 8.342], [1.026, 6.122, 7.818], [4.355, 5.474, 4.234], [8.69, 1.774, 0.496], [4.942, 3.191, 2.958], [5.435, 8.611, 9.924], [7.679, 3.341, 2.882], [2.01, 3.616, 4.548], [2.692, 5.249, 2.013], [0.171, 8.661, 6.864], [3.676, 2.95, 0.762], [6.211, 0.956, 4.895], [6.891, 5.756, 8.93], [0.952, 0.562, 1.547], [10.275, 10.324, 9.451], [7.562, 9.704, 0.531], [0.647, 7.965, 9.934], [8.062, 2.737, 5.939], [9.379, 0.919, 3.038], [4.228, 4.854, 9.087], [10.111, 8.717, 4.056], [3.002, 6.978, 9.161], [9.473, 4.363, 0.99], [6.47, 5.99, 2.612], [8.21, 6.939, 0.53], [2.514, 9.944, 9.022], [4.766, 2.653, 5.558], [3.965, 1.591, 8.805], [6.212, 3.231, 7.767], [8.846, 6.094, 6.79], [8.889, 6.207, 3.884], [6.232, 1.11, 2.086], [2.842, 7.763, 3.855], [0.341, 6.488, 2.288], [8.717, 3.884, 8.973], [0.796, 6.242, 5.074], [7.584, 9.624, 6.146], [5.506, 7.537, 7.424], [1.571, 10.049, 3.81], [2.513, 3.613, 7.43]], "Sn": [[1.673, 8.14, 8.159], [4.754, 5.052, 2.15], [6.56, 2.953, 4.368], [3.527, 4.214, 5.576], [9.44, 10.119, 7.201], [2.227, 1.67, 7.899], [7.677, 4.533, 7.315], [7.924, 4.981, 10.588], [1.07, 4.852, 3.322], [9.434, 2.771, 2.187], [4.585, 10.413, 9.606], [1.258, 8.355, 5.003], [5.077, 6.685, 9.274], [1.27, 9.925, 0.09], [10.081, 2.347, 5.581], [3.368, 9.466, 2.825]]}}, "run_times": ["r²SCAN response to a field in our DFT code, 4 runs (98 to 101 atoms): 26 to 32 s each on one H100."]}